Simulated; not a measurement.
{"film": "amorphous InGaZnO₄ of low density (5.24 g/cm³)", "defect": "none", "method": "Plane-wave PAW DFT in VASP 6.6.1, with the potentials In_d, Ga_d_GW, Zn, O and H, at 450 eV, in a periodic amorphous cell of about 72 metal atoms, made self-consistent at the one k-point (¼, ¼, ¼). Each run begins with a rough one in PBEsol, which in a charged cell gives a BRMIX warning, as it starts from neutral atoms. Every run is a single point at a structure that r²SCAN relaxed in our DFT code, in a cell that a learned potential had quenched. r²SCAN and LAK are meta-GGAs, and HSE06 is a screened hybrid. A shift is a core electron's binding energy, as XPS sees it, less its element's mean in the perfect cell. An initial-state shift has no hole, and is that of the depth of r²SCAN's 1s level, for the metals too. A shift with the hole comes from the cost in total energy of taking an electron from one atom's O 1s, In 3d, Ga 2p or Zn 2p shell and out of the cell, while the valence electrons relax, without spin, and the atoms and the other core electrons are held. That cost less the 1s level's depth is set against its mean over eight O, or two atoms of that metal, drawn at random from the perfect cell, and the difference is added to the initial-state shift. So a cell's drawn atoms of one element have the same mean shift in every method, and the methods' agreement on the metals is partly by construction. The crystals were relaxed in r²SCAN in VASP, and then run likewise. In, Ga and Zn count as bonded to O within 2.65, 2.35 and 2.5 Å, and to H within 2.45, 2.2 and 2.25, and H to O within 1.3.", "film's_making": "The film is modelled by 8 cubic, periodic and stoichiometric cells of 168 atoms, with no surface and no hydrogen of their own. A learned potential cooled each from a melt, at 10 K/ps from 1,900 to 700 K, in a swollen box that it then released, which left it less dense, with wider voids. r²SCAN relaxed the cells to zero pressure, though a cube keeps a shear stress of about 1 GPa, and aged them: it put a vacancy (neutral, and +2) or a proton at each O, or a hydride beside each metal atom, relaxed, undid that and relaxed again, and kept any form that was over 0.04 eV lower with no O–O or metal–metal bond. A wider search can still find lower ones. A sputtered or ALD film isn't made so, and its structure may differ.", "known_errors": "An initial-state shift can have the wrong sign beside a defect: in our first 450 or so defects, r²SCAN's hole added 0.4 to 1.0 eV at a hydroxyl, and took 0.3 to 1.0 eV from a metal with trapped electrons, 0.2 ± 0.1 from a hydride's metal and 0.1 ± 0.2 from an O beside a vacancy. Beside a charged defect that was alone, with no free carriers, the shifts would be roughly 0.2 eV higher for each positive charge and lower for each negative one, which can be 100% of them, and that isn't added. The few drawn atoms leave the zero of the shifts with a hole unsure by about 0.04 eV, or 8% of a shift of 0.5 eV. In five defects' cells, a cutoff of 600 eV or four k-points moved r²SCAN's shifts by at most 0.01 eV, or 2% of their mean size. Between gases, such shifts were within about 5% of those of PySCF with all electrons, though each metal had only two or three gases. No larger cell was tried, and no second code has repeated a film.", "lab_check": "Against hydroxyls' measured O 1s shifts in eight crystalline hydroxides and oxyhydroxides, r²SCAN's were 14% (0.16 eV) off on average, mostly too small, which passes our bar of 25%. LAK's and HSE06's were 12% off. In amorphous InGaZnO₄, ZnGa₂O₄ and ZnAl₂O₄, seven separations of O 1s from a metal's line, less the same in that metal's own oxide, were 92% (0.23 eV) off in r²SCAN, which misses that bar, though the sources themselves scatter by 0.1 to 0.3 eV. The shifts of metal–metal bonds in GaSe and InSe had the right sign and were 33% too small, but are too few for a test. No shift at a vacancy or a hydride was checked.", "series": "XPS shifts: perfect cells of amorphous InGaZnO₄ of low density (5.24 g/cm³)", "cell": {"name": "cell 3", "atoms": "In24 Ga24 Zn24 O96", "side_Å": 13.47, "film's_density_g/cm³": 5.24}, "atoms": [{"line": "In 3d of atom 3", "neighbours": "O at 2.06, 2.11, 2.11, 2.17 and 2.36 Å; nearest metal Zn at 3.01 Å", "initial-state_shift_in_r²SCAN_eV": -0.17, "shift_with_the_hole_eV": {"r²SCAN": -0.19, "LAK": -0.19, "HSE06": -0.17}}, {"line": "In 3d of atom 23", "neighbours": "O at 2.06, 2.13, 2.20, 2.26, 2.30 and 2.32 Å; nearest metal Ga at 3.06 Å", "initial-state_shift_in_r²SCAN_eV": -0.54, "shift_with_the_hole_eV": {"r²SCAN": -0.52, "LAK": -0.51, "HSE06": -0.54}}, {"line": "Ga 2p of atom 31", "neighbours": "O at 1.80, 1.83, 1.87 and 1.87 Å; nearest metal Zn at 2.84 Å", "initial-state_shift_in_r²SCAN_eV": -0.14, "shift_with_the_hole_eV": {"r²SCAN": -0.1, "LAK": -0.14, "HSE06": -0.11}}, {"line": "Ga 2p of atom 42", "neighbours": "O at 1.83, 1.84, 2.00, 2.02 and 2.04 Å; nearest metal Ga at 2.80 Å", "initial-state_shift_in_r²SCAN_eV": 0.27, "shift_with_the_hole_eV": {"r²SCAN": 0.24, "LAK": 0.27, "HSE06": 0.25}}, {"line": "Zn 2p of atom 54", "neighbours": "O at 1.87, 1.95 and 1.96 Å; nearest metal Ga at 3.10 Å", "initial-state_shift_in_r²SCAN_eV": 0.8, "shift_with_the_hole_eV": {"r²SCAN": 0.82, "LAK": 0.83, "HSE06": 0.85}}, {"line": "Zn 2p of atom 70", "neighbours": "O at 1.86, 1.93, 2.03 and 2.12 Å; nearest metal Ga at 2.77 Å", "initial-state_shift_in_r²SCAN_eV": -0.13, "shift_with_the_hole_eV": {"r²SCAN": -0.14, "LAK": -0.15, "HSE06": -0.18}}, {"line": "O 1s of atom 88", "neighbours_(and_how_many_O_each_metal_has)": "Ga at 1.79 Å (4 O), Ga at 1.87 Å (5 O), Zn at 1.91 Å (4 O)", "initial-state_shift_in_r²SCAN_eV": -0.49, "shift_with_the_hole_eV": {"r²SCAN": -0.25, "LAK": -0.3, "HSE06": -0.28}}, {"line": "O 1s of atom 92", "neighbours_(and_how_many_O_each_metal_has)": "Ga at 1.87 Å (4 O), Zn at 1.96 Å (4 O), In at 2.04 Å (5 O)", "initial-state_shift_in_r²SCAN_eV": 0.0, "shift_with_the_hole_eV": {"r²SCAN": 0.01, "LAK": 0.01, "HSE06": 0.0}}, {"line": "O 1s of atom 115", "neighbours_(and_how_many_O_each_metal_has)": "Ga at 1.86 Å (4 O), Ga at 1.86 Å (4 O), In at 2.17 Å (5 O)", "initial-state_shift_in_r²SCAN_eV": -0.04, "shift_with_the_hole_eV": {"r²SCAN": 0.07, "LAK": 0.08, "HSE06": 0.09}}, {"line": "O 1s of atom 122", "neighbours_(and_how_many_O_each_metal_has)": "In at 2.06 Å (5 O), In at 2.06 Å (6 O), In at 2.14 Å (5 O), In at 2.64 Å (6 O)", "initial-state_shift_in_r²SCAN_eV": -0.07, "shift_with_the_hole_eV": {"r²SCAN": -0.37, "LAK": -0.38, "HSE06": -0.35}}, {"line": "O 1s of atom 127", "neighbours_(and_how_many_O_each_metal_has)": "Ga at 1.81 Å (4 O), Ga at 1.87 Å (4 O), In at 2.23 Å (6 O)", "initial-state_shift_in_r²SCAN_eV": 0.04, "shift_with_the_hole_eV": {"r²SCAN": 0.17, "LAK": 0.19, "HSE06": 0.18}}, {"line": "O 1s of atom 130", "neighbours_(and_how_many_O_each_metal_has)": "Ga at 1.86 Å (4 O), Ga at 1.87 Å (4 O), In at 2.23 Å (5 O)", "initial-state_shift_in_r²SCAN_eV": 0.51, "shift_with_the_hole_eV": {"r²SCAN": 0.51, "LAK": 0.57, "HSE06": 0.53}}, {"line": "O 1s of atom 135", "neighbours_(and_how_many_O_each_metal_has)": "Ga at 1.83 Å (4 O), Zn at 1.91 Å (3 O), In at 2.14 Å (6 O)", "initial-state_shift_in_r²SCAN_eV": 0.03, "shift_with_the_hole_eV": {"r²SCAN": 0.11, "LAK": 0.11, "HSE06": 0.12}}, {"line": "O 1s of atom 155", "neighbours_(and_how_many_O_each_metal_has)": "Zn at 1.91 Å (4 O), Zn at 1.97 Å (4 O), In at 2.11 Å (6 O)", "initial-state_shift_in_r²SCAN_eV": -0.5, "shift_with_the_hole_eV": {"r²SCAN": -0.76, "LAK": -0.8, "HSE06": -0.81}}], "initial-state_shifts_of_all_its_atoms_in_r²SCAN_eV": {"In": {"atoms": 24, "standard_deviation": 0.42, "least": -0.58, "most": 1.12, "mean_by_neighbours,_where_three_or_more_have_them": {"the 15 with 5 O": 0.06, "the 7 with 6 O": -0.29}}, "Ga": {"atoms": 24, "standard_deviation": 0.3, "least": -0.7, "most": 0.74, "mean_by_neighbours,_where_three_or_more_have_them": {"the 21 with 4 O": 0.02, "the 3 with 5 O": -0.14}}, "Zn": {"atoms": 24, "standard_deviation": 0.36, "least": -0.87, "most": 0.8, "mean_by_neighbours,_where_three_or_more_have_them": {"the 21 with 4 O": -0.06}}, "O": {"atoms": 96, "standard_deviation": 0.45, "least": -1.18, "most": 1.15, "mean_by_neighbours,_where_three_or_more_have_them": {"the 12 with Ga2Zn": 0.11, "the 4 with GaZn2": -0.12, "the 8 with In2Ga": -0.07, "the 5 with In2GaZn": 0.31, "the 7 with In2Zn": -0.5, "the 6 with In2Zn2": 0.22, "the 4 with In3": -0.18, "the 6 with In3Zn": -0.14, "the 12 with InGa2": 0.05, "the 5 with InGa2Zn": 0.19, "the 9 with InGaZn": -0.15, "the 5 with InZn2": -0.45, "the 4 with InZn3": 0.22}}}, "mean_binding_energy_of_O_1s_less_a_metal_line's,_less_the_same_in_its_crystalline_oxide_eV": {"In 3d, against In₂O₃": {"r²SCAN": 0.26, "LAK": 0.26, "HSE06": 0.26}, "Ga 2p, against β-Ga₂O₃": {"r²SCAN": -0.2, "LAK": -0.17, "HSE06": -0.2}, "Zn 2p, against ZnO": {"r²SCAN": -0.22, "LAK": -0.18, "HSE06": -0.21}}, "mean_seconds_for_one_hole_on_16_vCPUs,_with_the_last_two_starting_from_r²SCAN's_orbitals": {"the start in PBEsol": 290, "r²SCAN": 492, "LAK": 564, "HSE06": 2598}, "run_times": ["r²SCAN ground state, with core levels and field gradients, in VASP (168 atoms): 925 s on 16 vCPUs (Intel Xeon).", "single points with a core hole in r²SCAN, then LAK, then HSE06, in VASP, 14 runs (168 atoms): 2,383 to 5,937 s each on 16 vCPUs (AMD EPYC, Intel Xeon).", "LAK ground state, with core levels and field gradients, in VASP (168 atoms): 799 s on 16 vCPUs (AMD EPYC).", "HSE06 ground state, with core levels and field gradients, in VASP (168 atoms): 2,694 s on 16 vCPUs (Intel Xeon)."]}